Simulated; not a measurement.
{"formula": "ZrAuIn", "space_group": "F-43m", "property": "lattice thermal conductivity", "of": {"temperature_K": 600}, "method": {"name": "the phonons' Boltzmann equation with three-phonon, four-phonon and isotope scattering, and wave-like tunnelling between branches, on forces from r²SCAN", "program": "The DFT code, phono3py 4.13 and FourPhonon 1.3, with our own scripts for the force constants", "known_error": "In our test of r²SCAN near 300 K on 44 crystals that are bonded in three dimensions, it lay typically 13% above single crystals' measured values and 50% above polycrystals', and one in ten was off by a factor of 2."}, "notes": ["The crystal is taken as perfectly ordered, and any mixing of its elements on one kind of site, as in a solid solution, would usually lower the conductivity, and greatly if their masses differ widely.", "The conductivity is a mean over directions, for the perfect lattice as it is at 0 K, whether or not that survives to this temperature.", "The force constants were fitted to the forces in 78 randomly displaced supercells, with Born charges found by perturbation theory with r²SCAN.", "The strongest bonds set the cubic forces' share, which says little of a loosely held atom.", "The carriers' medians are weighted by the heat that each mode carries, and that of the free path needn't be the product of the other two. These medians follow whichever modes still carry the heat, so more scattering can raise them.", "Branches are counted from the lowest at each wavevector.", "The phonons' mesh has 4,913 wavevectors, and a listed mode's share of the heat is that of all its equivalent wavevectors together. The modes nearest Γ also stand for the longer waves that the mesh misses, so their shares, and those of the lowest frequencies, depend on the mesh.", "Tunnelling between branches is in the conductivity, and is left out of the shares of the heat and of the medians.", "The grains' walls are taken to scatter every phonon.", "Wavevectors q are in the reciprocal axes of the conventional cell.", "The values leave out spin–orbit coupling.", "The remaining notes are on the crystal's structure and ground state.", "In an intermetallic compound, boride, carbide or silicide of a transition metal, the gap in r²SCAN can be too wide as well as too narrow.", "With spin–orbit coupling a gap in r²SCAN is usually too narrow, so it needn't be nearer the real one than the gap without."], "values": {"conductivity_W_per_m_K": 6.0, "isotopically_pure_conductivity_W_per_m_K": 6.1, "conductivity_in_100_nm_grains_W_per_m_K": 3.8, "frequency_below_which_heat_is_carried_in_100_nm_grains_cm-1": {"50%": 66, "90%": 136}, "percent_of_heat_by_the_lowest_three_branches_in_100_nm_grains": 81, "lattice_thermal_diffusivity_mm2_per_s": 3.3, "isochoric_heat_capacity_MJ_per_m3_K": 1.82, "heat_carriers": {"median_free_path_nm": 37, "median_speed_km_per_s": 2.2, "median_lifetime_ps": 14, "percent_of_heat_capacity_that_carries_half_the_heat": 1.4}, "frequency_below_which_heat_is_carried_cm-1": {"50%": 53, "90%": 125}, "percent_of_heat_by_frequency_cm-1": {"0 to 20": 10, "20 to 40": 28, "40 to 60": 21, "60 to 80": 17, "80 to 100": 10, "100 to 120": 3, "120 to 140": 6, "140 to 160": 4, "over 160": 1}, "percent_of_heat_by_branch": {"1": 28, "2": 25, "3": 35, "4": 4, "5": 3, "6": 4, "7 to 9": 1}, "modes_that_carry_the_most_heat": [{"branch": 3, "at": "q = (1/17, 1/17, 1/17)", "equivalent_wavevectors": 8, "frequency_cm-1": 24, "speed_km_per_s": 4.5, "lifetime_ps": 110, "percent_of_heat": 6.4}, {"branch": 3, "at": "q = (2/17, 0, 0)", "equivalent_wavevectors": 6, "frequency_cm-1": 26, "speed_km_per_s": 4.1, "lifetime_ps": 100, "percent_of_heat": 3.6}, {"branch": 3, "at": "q = (3/17, 1/17, 1/17)", "equivalent_wavevectors": 24, "frequency_cm-1": 43, "speed_km_per_s": 4.1, "lifetime_ps": 25, "percent_of_heat": 2.7}, {"branch": 2, "at": "q = (1/17, 1/17, 1/17)", "equivalent_wavevectors": 8, "frequency_cm-1": 12, "speed_km_per_s": 2.2, "lifetime_ps": 160, "percent_of_heat": 2.5}, {"branch": 1, "at": "q = (1/17, 1/17, 1/17)", "equivalent_wavevectors": 8, "frequency_cm-1": 12, "speed_km_per_s": 2.2, "lifetime_ps": 160, "percent_of_heat": 2.5}, {"branch": 3, "at": "q = (2/17, 2/17, 0)", "equivalent_wavevectors": 12, "frequency_cm-1": 38, "speed_km_per_s": 4.2, "lifetime_ps": 39, "percent_of_heat": 2.4}, {"branch": 1, "at": "q = (3/17, 1/17, 1/17)", "equivalent_wavevectors": 24, "frequency_cm-1": 23, "speed_km_per_s": 2.3, "lifetime_ps": 68, "percent_of_heat": 2.4}, {"branch": 3, "at": "q = (4/17, 2/17, 0)", "equivalent_wavevectors": 24, "frequency_cm-1": 57, "speed_km_per_s": 3.8, "lifetime_ps": 23, "percent_of_heat": 2.0}], "heat_capacity_weighted_anharmonic_linewidth_percent_of_frequency": 1.2, "cubic_forces_at_classical_thermal_displacements_percent_of_harmonic": 21, "four_phonon_percent_of_heat_carrying_phonons_scattering": 10, "tunnelling_percent_of_conductivity": 1}, "structure": {"cell": {"a": 6.467}, "sites": [["Zr", "4a", 0, 0, 0], ["Au", "4c", 0.25, 0.25, 0.25], ["In", "4b", 0.5, 0.5, 0.5]], "relaxed_in": "r²SCAN", "starting_structure": "a calculated one from the Materials Project"}, "ground_state": {"method": "r²SCAN", "program": "dft", "energy_above_hull_meV_per_atom": 0, "magnetic_order": "none"}, "notes_on_the_results": {"notes": ["The conductivity would be 13% higher without four-phonon scattering, and 2% lower in the relaxation-time approximation.", "Our own correction for the longest sound waves, which phono3py's mesh samples poorly, gives 9% of the conductivity.", "By the fitted force constants, the lowest optical mode at Γ is 153 cm⁻¹, with 70% of its kinetic energy on In and 26% on Au; and the lowest mode of the waves that double the cell, at L, is 70 cm⁻¹, moving the atoms mostly across the wavevector, with 66% of its kinetic energy on Au, 23% on In and 12% on Zr. A mode can be low because its atoms are heavy, so these shares needn't show which atom is held most loosely.", "A separate calculation of its harmonic spectrum, by frozen waves, found no imaginary mode at its own wavevectors."]}, "run_times": {"this_property": ["Drawing of randomly displaced supercells: 1 s on 4 vCPUs (Intel Xeon).", "r²SCAN single point, 76 runs: from 12 s (18 atoms, 12 k-points) to 34 s (27 atoms, 16 k-points) on 4 vCPUs (AMD EPYC), summing to 26 min.", "r²SCAN single point, 6 runs (30 atoms): from 11 s (16 k-points) to 22 s (3×3×3 k-mesh) on 16 vCPUs (AMD EPYC), summing to 95 s.", "r²SCAN DFPT permittivity and Born charges with their ground state (3 atoms, 8×8×8 k-mesh, further k-points of its own for the field's response): 17 s on 4 vCPUs (AMD EPYC).", "phono3py and FourPhonon, phonon Boltzmann transport with three-phonon scattering and randomly sampled four-phonon processes, after a fit of force constants to given forces (3 atoms, 4,913 three-phonon q-points): 86 s on 16 vCPUs (AMD EPYC).", "Together these used 2.6 vCPU-hours."]}}